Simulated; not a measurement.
{"formula": "K3CrO4", "space_group": "Fmm2", "property": "refractive index and optical absorption", "method": {"name": "r²SCAN+U by independent particles, moved to HSE06's gap, without excitons, local fields, phonons or spin–orbit coupling", "program": "dft", "known_error": "We have no test on magnets, and in our tests on 54 other crystals with direct gaps over 1.2 eV, it missed the refractive index measured below the gap by 3% on average."}, "notes": ["The onsets share the error of HSE06's gap. In our tests on 44 magnetic insulators of 3d metals, HSE06 missed the measured gap, mostly an edge of absorption, by 0.7 eV on average, and was usually too wide.", "The remaining notes are on the crystal's structure and ground state.", "r²SCAN+U can choose the wrong magnetic order, or give one to a crystal that really has none."], "caution": "Some of these results are doubtful; see the notes after them.", "values": {"refractive_index_at_long_wavelengths": 1.72, "electronic_permittivity": 2.97, "refractive_index_at_589_nm": 1.76, "refractive_index_at_589_nm_by_polarisation": {"along a": 1.74, "along b": 1.78, "along c": 1.76}, "birefringence_at_long_wavelengths": 0.036, "birefringence_at_589_nm": 0.04, "abbe_number": null, "onset_of_direct_absorption_at_1_per_μm_eV": 4.1, "onset_above_band_gap_eV": 1.59, "onset_of_direct_absorption_at_10_per_μm_eV": 4.15, "direct_absorption_at_589_nm_per_μm": 0, "efficiency_of_an_ideal_solar_cell_0.5_μm_thick_by_direct_absorption_percent": 0.1}, "structure": {"cell": {"a": 8.024, "b": 10.095, "c": 6.81}, "sites": [["K", "4a", 0, 0, 0], ["K", "8b", 0.25, 0.25, 0.156], ["Cr", "4a", 0, 0, 0.4997], ["O", "8c", 0, 0.1479, 0.3751], ["O", "8d", 0.1714, 0, 0.6464]], "relaxed_in": "r²SCAN+U (U = 1 eV on Cr)", "starting_structure": "a calculated one from the Materials Project"}, "ground_state": {"method": "r²SCAN+U", "program": "dft", "energy_above_hull_meV_per_atom": 43, "magnetic_order": "antiferromagnetic", "kind_of_order_is_decided_in_this_method": false}, "notes_on_the_results": {"notes": ["Every transition is moved up by 1.82 eV, which makes the least direct gap 2.67 eV, as in HSE06. The band gap in HSE06 is 2.51 eV, and without phonons nothing is absorbed between the two.", "The transition across r²SCAN+U's least direct gap is forbidden or nearly so: its Kane energy 2|p|²/m is under 0.01 eV. No transition at that point up to 3.0 eV higher has a mean Kane energy of 1 eV.", "Direct absorption that is under 1 per μm, but can still matter in a thick piece, begins at the least direct gap of 2.67 eV.", "Some polarisation reaches 1 per μm at 4.09 eV, and each has done so by 4.43 eV. But they don't all reach it at once until 4.98 eV. By axis, it is first reached at 4.43 eV along a, 4.09 eV along b and 4.09 eV along c.", "Up to 10 eV, the mean ε₂, smoothed, has 6 peaks, of which the lowest in energy and the most prominent are 0.58 at 4.3 eV, 2.2 at 5.1 eV, 3.4 at 7.1 eV and 4.7 at 8.5 eV.", "The mean index rises by 0.0260 from 656 to 486 nm, for an Abbe number of 29.2, which doesn't count, since the crystal absorbs at or near those wavelengths.", "Sunlight (AM1.5G) offers 6.1 mA/cm² above the band gap of 2.51 eV, of which a film 500 nm thick on a mirror, with no reflection at its front, absorbs 0.0 by direct transitions. With only the radiative loss of a perfect absorber with that gap, a film's efficiency would be 0.1%. That is as uncertain as the absorption near the edge.", "The shift exceeds the gap that it corrects, so the strength of the absorption near the edge is uncertain. Where that absorption is strong, the index is uncertain too, even at long wavelengths. In a magnet one shift for all transitions is crude, and those within an ion's own shell, which colour many such crystals, are missing.", "The remaining notes are on the crystal's structure and ground state.", "The crystal's relaxation began in space group I-42m with 8 atoms in the primitive cell, and didn't keep that symmetry.", "The crystal lies 43 meV per atom above another structure of this formula, one from Alexandria in space group Pnma.", "The magnetic order is undecided, since the lowest states are too close to rank with confidence.", "The pattern of the opposed spins is in doubt, since the order that was lowest in rougher runs seems to lack a change of structure by which the ground state gained. The gap depends on the order: in r²SCAN+U and on the same k-points, another state, with a net moment of 1.0 μB per formula unit, has a gap that is 0.24 eV narrower.", "In our tests on oxides of tetravalent or pentavalent Cr, so narrow a gap in r²SCAN with a U was typically a quarter of HSE06's. So it may be several times too narrow, though the only one that we could set against measurement was too wide."]}, "run_times": {"this_property": ["HSE06 single point with band energies (16 atoms, 36 k-points, bands at 4 k-points, spin-polarised): 52 s on 16 vCPUs (AMD EPYC).", "r²SCAN+U single point with independent-particle optics, 2 runs (16 atoms, 144 k-points, spin-polarised): 39 s (1 k-point for the optics, 32 empty bands) and 5.7 min (66 empty bands) on 16 vCPUs (AMD EPYC).", "Together these used 1.9 vCPU-hours."]}}